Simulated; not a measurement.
{"formula": "CuAgAl2", "space_group": "Cmcm", "property": "plasma frequency and Fermi velocity", "method": {"name": "r²SCAN", "program": "The DFT code and BoltzTraP2 26.3.1", "known_error": "In our tests on 28 metals, its plasma frequencies missed the measured ones by 13% in the median and were mostly too high, most of all in the magnets Fe and FeSn, at 1.7 and 2.6 times the measured."}, "notes": ["BoltzTraP2 interpolated the bands from 5313 irreducible k-points. The sums over the Fermi surface are at 300 K, without spin–orbit coupling. The plasma frequency is Drude's, unscreened. All electrons are taken to have one mean free path λ, which isn't calculated. Correlations that make electrons heavier are left out."], "structure": {"cell": {"a": 2.832, "b": 19.863, "c": 4.23}, "sites": [["Cu", "4c", 0, 0.0442, 0.25], ["Ag", "4c", 0, 0.7936, 0.25], ["Al", "4c", 0, 0.4366, 0.25], ["Al", "4c", 0, 0.6529, 0.25]], "relaxed_in": "r²SCAN", "starting_structure": "a calculated one from the Alexandria database"}, "values": {"plasma_frequency_eV": 5.4, "rms_fermi_velocity_1e5_m_per_s": 7.51, "resistivity_times_mean_free_path_1e-16_ohm_m2": 14.8, "lowest_plasma_frequency_eV": 4.97, "highest_plasma_frequency_eV": 5.89, "resistivity_times_mean_free_path_along_best_axis_1e-16_ohm_m2": 12.5, "resistivity_times_mean_free_path_along_worst_axis_1e-16_ohm_m2": 17.1}, "ground_state": {"method": "r²SCAN", "program": "dft", "energy_above_hull_meV_per_atom": 91, "magnetic_order": "none"}, "notes_on_the_results": {"notes": ["The plasma frequency is 5.89 eV along c, 5.31 along a and 4.97 along b, with a root mean square of 5.40. On their own k-mesh, these sums have 0.29 states per eV and atom at the Fermi level.", "The resistivity times λ is 12.5 × 10⁻¹⁶ Ω m² along c, 15.5 along a and 17.1 along b, with a harmonic mean of 14.8."]}, "run_times": {"this_property": ["r²SCAN single point with band energies (8 atoms, 450 k-points, bands at 135 k-points): 42 s on 4 vCPUs (Intel Xeon).", "r²SCAN single point with band energies, 12 runs (8 atoms, 450 k-points): from 10 s (bands at 320 k-points) to 37 s (bands at 1,328 k-points) on 16 vCPUs (Intel Xeon), summing to 3.9 min.", "BoltzTraP2, band interpolation and Boltzmann transport, 4 runs (8 atoms): from 10 s (4 bands, 135 irreducible k-points) to 55 s (7 bands, 2,388 irreducible k-points) on 4 vCPUs (AMD EPYC), summing to 92 s.", "BoltzTraP2, band interpolation and Boltzmann transport (8 atoms, 7 bands, 5,313 irreducible k-points): 1.7 min on 32 vCPUs (Intel Xeon).", "Together these used 2.1 vCPU-hours."]}}